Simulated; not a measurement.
{"material": "amorphous SiO₂/largely crystalline HfO₂ with an oxide layer of 75% Pa and 25% Nb", "family": "dipole layers between amorphous silica and largely crystalline hafnia", "design": {"dopant": "Nb", "codopant": "Pa", "share": 75}, "added_cations_1e14_per_cm2": {"Nb": 1.81, "Pa": 5.44}, "method": "Learned potentials made this structure. NEP89 quenched the two films, and PET-MAD relaxed them, and then, with every mass set to 25 u, melted the middle of the stack at 5000 K, held it at 3200 K for 4.5 ps, cooled it to 1400 K in 9 ps and then to 100 K, and relaxed it. r²SCAN at 500 eV (PAW, Γ point, dipole correction) then relaxed it for up to 12 steps, towards 0.12 eV/Å. Atoms tagged 0 stayed where the potentials put them, and those tagged 2 moved as one body. The undoped stacks' and crystalline oxides' values were calculated beforehand in the DFT code, with the same PAW files. A threshold shift is the vacuum step of a blank, which is the same stack with a layer of HfO₂, less this stack's.", "check_against_measurements": "This method missed its check: for six elements, differences between mean shifts were 0.32 V off, where 0.25 was allowed and predicting no change gives 0.44. That supports a large change's direction, and not its size. The other quantities are unchecked. No measured shift was compared for Nb. No measured shift was compared for Pa.", "limits": "There is no silicon channel, gate metal or fixed charge, and the layer was put at the interface by hand. The potentials have no explicit long-range electrostatics. PET-MAD's energies favour large dipoles more than r²SCAN's do, so it probably exaggerates differences between layers. The slab's free faces can set its gap. The melt's height is fixed by an assumed volume for each oxide, which the added thickness mostly repeats.", "note": "This is one small glass. Its step scatters from glass to glass by 0.6 to 1.2 V, depending on the layer, so only the mean of many is a prediction. A state's shares are as the DFT code divides it among the atoms, and another division would give other shares.", "zero_of_the_shifts": "The blank only adds HfO₂ to HfO₂, which should shift nothing, yet its vacuum step lies 0.26 ± 0.05 V from that of the stack with no layer, for an unknown cause. So the zero of these shifts is unsure by about that much, and those from the blank were mostly more negative than the measured ones. This layer's mean shift is negative from the blank and positive from the stack with no layer, so the calculation doesn't show which way it moves a threshold.", "threshold_shift_of_all_cells_V": {"mean": -0.155, "standard_error": 0.06, "cells": 128, "mean_from_the_stack_with_no_layer": 0.11}, "r2SCAN": {"vacuum_step_hafnia_less_silica_eV": -0.787, "slab_gap_eV": 2.343, "highest_filled_state_shares": {"O": 0.95, "Si": 0.0, "Hf": 0.05, "Nb": 0.0, "Pa": 0.0}, "lowest_empty_state_shares": {"O": 0.12, "Si": 0.0, "Hf": 0.01, "Nb": 0.02, "Pa": 0.85}, "threshold_shift_V": -0.908, "largest_force_left_eV_per_angstrom": 0.087, "dopants": {"Nb": {"effective_coordination_number": 4.85, "oxygen_bond_angstrom": 1.946, "share_of_its_oxygens_on_Si": 0.5, "share_of_its_oxygens_on_Hf": 0.3}, "Pa": {"effective_coordination_number": 5.91, "oxygen_bond_angstrom": 2.203, "share_of_its_oxygens_on_Si": 0.17, "share_of_its_oxygens_on_Hf": 0.66}}, "Si_O_Si_bridges": 41, "oxygens_on_one_Si": 14, "O_O_bonds": 0}, "structure_from_the_learned_potentials": {"cell_angstrom": [10.5, 10.5, 30.0], "elements": "O O O O O Si Si O O O O O O O Si O O Si O O O Si Si Si Si O O Si O O O Si O Si O O O O O O O Si O O O Si O Si O O Si Si O O Si O Si O O Si Si O O O Si O Si O O Si O Si O O O O Hf Hf O Hf Hf O O O O O O O O Hf O O Hf Hf O Hf O Hf Hf O O O Hf O Hf Hf O Hf O Hf O O O O Hf O Hf Hf O Hf O Hf O Hf O O O O O O O O O O O O O O O Hf Hf Hf O O Nb O O O O O O Pa O O O O O O Nb O O O Pa O Pa O O O Pa Pa Pa O", "tags": "0001000011000001111000010111010011111001001001101011111011010011100111102112122122111112222121222111112112221121221212221112111222121122212121121111111111111111111111111111", "positions_angstrom": [[8.595, 2.858, 5.434], [7.49, 2.323, 7.744], [4.572, 2.184, 8.028], [3.839, 6.329, 12.323], [8.938, 7.068, 8.685], [7.246, 3.088, 6.335], [4.482, 1.883, 6.439], [7.182, 4.684, 6.617], [7.838, 3.07, 12.13], [3.719, 2.282, 10.577], [0.291, 10.341, 8.098], [3.583, 8.041, 5.982], [9.866, 8.601, 6.392], [5.073, 6.066, 6.546], [10.054, 2.414, 6.036], [10.334, 4.372, 11.87], [3.28, 3.868, 12.543], [4.858, 1.708, 9.539], [4.81, 0.105, 9.644], [5.875, 2.416, 5.755], [7.478, 7.368, 6.584], [3.532, 6.531, 6.586], [8.811, 2.454, 8.666], [3.422, 7.882, 12.101], [6.568, 6.095, 7.12], [9.082, 3.768, 9.548], [2.349, 10.35, 10.652], [6.358, 3.043, 11.612], [2.935, 6.519, 8.106], [3.445, 4.99, 10.11], [10.207, 0.818, 5.698], [3.209, 9.513, 6.569], [5.644, 4.526, 11.488], [8.459, 8.917, 11.572], [1.258, 0.91, 17.828], [4.013, 8.609, 13.455], [8.999, 1.147, 9.581], [2.65, 5.409, 5.772], [6.499, 6.269, 8.741], [6.235, 2.298, 10.171], [4.184, 0.282, 6.194], [2.167, 3.931, 6.313], [0.07, 0.358, 12.677], [8.343, 9.506, 8.211], [10.048, 2.59, 7.646], [7.742, 6.781, 9.746], [1.765, 2.775, 15.447], [9.527, 10.202, 9.108], [8.604, 5.825, 10.751], [0.786, 3.398, 5.61], [4.09, 4.956, 11.561], [8.694, 8.069, 14.38], [9.65, 9.31, 10.479], [3.969, 8.325, 10.626], [3.713, 2.297, 12.196], [2.064, 4.099, 7.948], [3.495, 9.637, 9.746], [8.889, 7.834, 12.775], [1.741, 9.798, 5.974], [9.929, 4.865, 10.392], [8.673, 8.107, 7.416], [3.147, 9.31, 8.172], [0.818, 5.47, 9.705], [1.846, 8.294, 12.138], [4.164, 0.051, 16.913], [3.262, 2.797, 5.908], [2.335, 5.307, 9.018], [7.355, 8.071, 10.662], [4.014, 6.838, 16.048], [6.558, 8.827, 16.203], [4.309, 1.394, 16.068], [0.245, 10.005, 6.508], [3.868, 2.779, 24.5], [9.618, 2.495, 14.16], [2.107, 6.904, 14.356], [1.426, 2.778, 24.56], [6.271, 3.383, 19.103], [2.576, 4.528, 24.134], [9.076, 8.027, 22.546], [6.317, 9.609, 19.371], [10.487, 6.277, 23.036], [9.116, 9.783, 24.496], [4.45, 4.457, 18.809], [6.943, 4.263, 14.328], [1.446, 4.924, 19.742], [0.362, 4.782, 14.486], [10.474, 2.678, 20.951], [9.116, 2.782, 24.498], [6.674, 2.78, 24.553], [2.574, 1.027, 24.134], [6.355, 1.03, 22.735], [1.536, 4.946, 16.83], [7.822, 4.529, 24.127], [0.925, 6.339, 18.235], [1.426, 9.776, 24.559], [10.489, 2.779, 23.03], [9.078, 1.036, 22.542], [8.896, 0.621, 13.996], [3.21, 4.318, 20.387], [4.992, 9.794, 20.905], [9.766, 4.987, 18.288], [9.716, 2.328, 18.58], [2.575, 8.026, 24.136], [8.807, 6.674, 15.167], [8.322, 6.004, 17.107], [5.237, 6.28, 23.026], [6.351, 4.53, 22.736], [7.822, 8.029, 24.128], [4.556, 0.358, 18.467], [0.582, 1.034, 19.826], [3.828, 1.03, 22.548], [7.24, 8.76, 14.748], [6.675, 6.28, 24.551], [3.868, 9.782, 24.505], [3.88, 1.02, 20.384], [3.826, 8.034, 22.549], [9.573, 8.229, 20.198], [7.825, 1.03, 24.125], [1.104, 1.029, 22.744], [10.49, 9.777, 23.029], [6.837, 2.5, 17.326], [8.285, 1.076, 17.926], [9.51, 0.966, 16.19], [5.238, 2.779, 23.027], [9.448, 7.404, 18.133], [6.662, 5.148, 17.94], [10.4, 9.914, 20.964], [1.102, 4.53, 22.748], [1.428, 6.277, 24.566], [3.871, 6.28, 24.502], [1.11, 7.998, 19.489], [6.676, 9.78, 24.554], [4.363, 4.22, 15.558], [4.005, 6.253, 20.822], [9.073, 4.535, 22.543], [3.824, 4.534, 22.546], [9.116, 6.279, 24.507], [5.068, 8.033, 18.876], [1.103, 8.024, 22.747], [9.678, 4.375, 20.258], [5.237, 9.78, 23.03], [4.901, 6.328, 17.786], [7.757, 3.994, 20.121], [6.353, 8.031, 22.737], [3.063, 8.25, 15.146], [4.97, 2.797, 20.742], [8.822, 4.229, 16.106], [10.003, 6.32, 20.863], [6.618, 7.332, 16.825], [7.119, 1.21, 14.759], [9.656, 9.302, 14.856], [8.928, 4.411, 13.515], [1.823, 9.732, 14.521], [6.999, 1.061, 19.487], [5.048, 9.409, 16.035], [2.864, 9.566, 16.857], [2.976, 6.725, 18.451], [7.173, 9.824, 17.351], [1.703, 10.188, 12.586], [5.305, 2.268, 12.685], [1.142, 7.796, 16.599], [7.651, 8.515, 20.137], [0.526, 9.734, 16.821], [2.38, 10.182, 20.19], [3.144, 8.061, 20.21], [8.0, 10.216, 12.397], [2.409, 2.335, 20.102], [2.85, 1.24, 12.964], [0.034, 3.128, 16.432], [5.841, 2.708, 15.269], [2.444, 4.807, 14.883], [9.67, 10.152, 18.637]]}, "structure_after_r2SCAN": {"cell_angstrom": [10.5, 10.5, 30.0], "elements": "O O O O O Si Si O O O O O O O Si O O Si O O O Si Si Si Si O O Si O O O Si O Si O O O O O O O Si O O O Si O Si O O Si Si O O Si O Si O O Si Si O O O Si O Si O O Si O Si O O O O Hf Hf O Hf Hf O O O O O O O O Hf O O Hf Hf O Hf O Hf Hf O O O Hf O Hf Hf O Hf O Hf O O O O Hf O Hf Hf O Hf O Hf O Hf O O O O O O O O O O O O O O O Hf Hf Hf O O Nb O O O O O O Pa O O O O O O Nb O O O Pa O Pa O O O Pa Pa Pa O", "tags": "0001000011000001111000010111010011111001001001101011111011010011100111102112122122111112222121222111112112221121221212221112111222121122212121121111111111111111111111111111", "positions_angstrom": [[8.595, 2.858, 5.434], [7.49, 2.323, 7.744], [4.572, 2.184, 8.028], [3.956, 6.29, 12.275], [8.938, 7.068, 8.685], [7.246, 3.088, 6.335], [4.482, 1.883, 6.439], [7.182, 4.684, 6.617], [7.938, 3.047, 12.106], [3.8, 2.23, 10.554], [0.291, 10.341, 8.098], [3.583, 8.041, 5.982], [9.866, 8.601, 6.392], [5.073, 6.066, 6.546], [10.054, 2.414, 6.036], [10.392, 4.367, 11.788], [3.389, 3.818, 12.515], [4.932, 1.668, 9.507], [4.903, 0.063, 9.59], [5.875, 2.416, 5.755], [7.478, 7.368, 6.584], [3.532, 6.531, 6.586], [8.811, 2.454, 8.666], [3.51, 7.835, 12.036], [6.568, 6.095, 7.12], [9.06, 3.797, 9.506], [2.451, 10.32, 10.626], [6.47, 3.02, 11.555], [2.935, 6.519, 8.106], [3.443, 4.948, 10.098], [10.207, 0.818, 5.698], [3.209, 9.513, 6.569], [5.716, 4.483, 11.396], [8.503, 8.897, 11.506], [1.339, 1.029, 17.516], [4.072, 8.61, 13.372], [9.009, 1.15, 9.584], [2.65, 5.409, 5.772], [6.499, 6.269, 8.741], [6.316, 2.255, 10.13], [4.184, 0.282, 6.194], [2.167, 3.931, 6.313], [0.187, 0.315, 12.561], [8.343, 9.506, 8.211], [10.048, 2.59, 7.646], [7.742, 6.772, 9.74], [1.963, 2.781, 15.25], [9.527, 10.202, 9.108], [8.61, 5.821, 10.742], [0.786, 3.398, 5.61], [4.169, 4.911, 11.507], [8.777, 8.018, 14.238], [9.697, 9.276, 10.433], [4.063, 8.28, 10.567], [3.816, 2.242, 12.164], [2.064, 4.099, 7.948], [3.585, 9.604, 9.713], [9.009, 7.806, 12.649], [1.741, 9.798, 5.974], [9.935, 4.88, 10.34], [8.673, 8.107, 7.416], [3.147, 9.31, 8.172], [0.813, 5.508, 9.657], [1.93, 8.234, 12.055], [4.302, 0.025, 16.724], [3.262, 2.797, 5.908], [2.335, 5.307, 9.018], [7.357, 8.071, 10.642], [4.086, 6.717, 15.935], [6.638, 8.699, 16.034], [4.452, 1.313, 15.807], [0.245, 10.005, 6.508], [3.802, 2.689, 24.254], [9.781, 2.502, 14.036], [2.221, 6.89, 14.23], [1.36, 2.688, 24.314], [6.362, 3.248, 18.906], [2.509, 4.437, 23.889], [9.01, 7.937, 22.3], [6.396, 9.56, 19.184], [10.421, 6.187, 22.79], [9.05, 9.692, 24.25], [4.57, 4.324, 18.544], [7.074, 4.262, 14.254], [1.54, 4.889, 19.648], [0.582, 4.75, 14.372], [10.494, 2.565, 20.703], [9.05, 2.692, 24.253], [6.608, 2.689, 24.307], [2.508, 0.937, 23.888], [6.289, 0.94, 22.489], [1.681, 4.821, 16.734], [7.755, 4.439, 23.881], [1.05, 6.24, 18.106], [1.36, 9.686, 24.313], [10.423, 2.689, 22.784], [9.012, 0.946, 22.296], [9.028, 0.647, 13.863], [3.339, 4.28, 20.148], [4.973, 9.691, 20.651], [9.92, 4.856, 18.104], [9.756, 2.243, 18.334], [2.509, 7.936, 23.89], [8.958, 6.609, 14.993], [8.467, 5.866, 16.92], [5.171, 6.19, 22.78], [6.285, 4.44, 22.49], [7.756, 7.938, 23.882], [4.712, 0.382, 18.26], [0.657, 0.967, 19.593], [3.762, 0.94, 22.302], [7.284, 8.614, 14.568], [6.609, 6.19, 24.306], [3.802, 9.692, 24.26], [3.872, 0.962, 20.158], [3.76, 7.943, 22.303], [9.646, 8.137, 19.946], [7.758, 0.94, 23.88], [1.037, 0.938, 22.498], [10.424, 9.687, 22.783], [6.951, 2.408, 17.13], [8.362, 0.973, 17.653], [9.687, 0.945, 15.978], [5.171, 2.689, 22.781], [9.602, 7.281, 17.934], [6.81, 5.039, 17.766], [10.398, 9.86, 20.695], [1.035, 4.44, 22.503], [1.362, 6.187, 24.321], [3.805, 6.19, 24.257], [1.258, 7.83, 19.441], [6.61, 9.69, 24.308], [4.524, 4.15, 15.404], [4.35, 6.15, 20.616], [9.006, 4.445, 22.298], [3.758, 4.443, 22.3], [9.05, 6.188, 24.262], [5.12, 8.019, 18.615], [1.037, 7.934, 22.501], [9.721, 4.291, 20.076], [5.171, 9.69, 22.784], [5.059, 6.213, 17.638], [7.82, 3.882, 19.911], [6.287, 7.94, 22.491], [3.172, 8.187, 15.094], [5.012, 2.706, 20.512], [9.039, 4.163, 15.904], [9.986, 6.234, 20.63], [6.727, 7.204, 16.644], [7.268, 1.14, 14.677], [9.689, 9.266, 14.757], [9.106, 4.412, 13.505], [1.858, 9.654, 14.478], [7.168, 0.955, 19.274], [5.127, 9.295, 15.894], [2.973, 9.589, 16.735], [3.126, 6.557, 18.377], [7.265, 9.71, 17.155], [1.818, 10.131, 12.518], [5.414, 2.237, 12.633], [1.364, 7.758, 16.517], [7.719, 8.384, 19.816], [0.677, 9.722, 16.572], [2.408, 10.147, 19.839], [3.3, 7.963, 20.007], [8.066, 10.197, 12.331], [2.459, 2.31, 19.858], [2.977, 1.163, 12.932], [0.285, 3.004, 16.388], [5.993, 2.679, 15.103], [2.602, 4.804, 14.773], [9.845, 10.044, 18.311]]}, "run_times": ["melt and quench of 2 cells with the learned potential PET-MAD, 64 runs (172 atoms): 2,257 to 5,533 s each on 4 vCPUs (AMD EPYC, Intel Xeon).", "r²SCAN relaxation, 128 runs (172 atoms): 308 to 2,374 s each on 16 vCPUs (AMD EPYC, Intel Xeon).", "HSE06 single point, 4 runs (172 atoms): 555 to 691 s each on 16 vCPUs (AMD EPYC)."]}